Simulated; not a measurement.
{"formula": "MnFe2Rh", "space_group": "I-4m2", "property": "plasma frequency and Fermi velocity", "method": {"name": "r²SCAN", "program": "The DFT code and BoltzTraP2 26.3.1", "known_error": "In our tests on 28 metals, its plasma frequencies missed the measured ones by 13% in the median and were mostly too high, most of all in the magnets Fe and FeSn, at 1.7 and 2.6 times the measured."}, "notes": ["BoltzTraP2 interpolated the bands from 330 irreducible k-points. The sums over the Fermi surface are at 300 K, without spin–orbit coupling. The plasma frequency is Drude's, unscreened. All electrons are taken to have one mean free path λ, which isn't calculated. Correlations that make electrons heavier are left out.", "These are the figures of the magnetic order that is given, and can change much with that order.", "The remaining notes are on the crystal's structure and ground state.", "r²SCAN puts the magnetic metals Cr, Fe and Co too low in energy beside many of their compounds, so one that has been made can seem unstable, most of all where that element is among its competing phases.", "r²SCAN can give a metal moments that are too large, or that the real one lacks, and can choose the wrong order."], "values": {"plasma_frequency_eV": 3.95, "rms_fermi_velocity_1e5_m_per_s": 2.91, "resistivity_times_mean_free_path_1e-16_ohm_m2": 10.9, "lowest_plasma_frequency_eV": 3.55, "highest_plasma_frequency_eV": 4.65, "resistivity_times_mean_free_path_along_best_axis_1e-16_ohm_m2": 9.4, "resistivity_times_mean_free_path_along_worst_axis_1e-16_ohm_m2": 11.8, "spin_polarisation_of_current_percent": 22}, "structure": {"cell": {"a": 3.78, "c": 7.237}, "sites": [["Mn", "2a", 0, 0, 0], ["Fe", "2b", 0, 0, 0.5], ["Fe", "2c", 0, 0.5, 0.25], ["Rh", "2d", 0, 0.5, 0.75]], "relaxed_in": "r²SCAN", "starting_structure": "a calculated one from the Alexandria database"}, "ground_state": {"method": "r²SCAN", "program": "dft", "energy_above_hull_meV_per_atom": 157, "magnetic_order": "ferrimagnetic"}, "notes_on_the_results": {"notes": ["The plasma frequency is 3.55 eV in the ab plane and 4.65 along c, with a root mean square of 3.95.", "The resistivity times λ is 11.8 × 10⁻¹⁶ Ω m² in the ab plane and 9.40 along c, with a harmonic mean of 10.9.", "The mean plasma frequency is 3.09 eV for the majority spin and 2.47 eV for the minority spin, which add in squares. In these sums the two spins have 0.16 and 0.75 states per eV and atom, with root-mean-square velocities of 5.45 and 2.00 × 10⁵ m/s. With one relaxation time, the current's spin polarisation is 22%, in favour of the majority spin."]}, "run_times": {"this_property": ["r²SCAN single point with band energies, 3 runs (4 atoms, 3,888 k-points, spin-polarised): from 12 s (bands at 330 k-points) to 17 s (bands at 320 k-points) on 16 vCPUs, summing to 44 s.", "BoltzTraP2, band interpolation and Boltzmann transport, 2 runs (4 atoms, 10 bands): 11 s (163 irreducible k-points) and 12 s (330 irreducible k-points) on 4 vCPUs (AMD EPYC).", "Together these used 13 vCPU-minutes."]}}